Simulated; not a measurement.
{"material": "TiN on GaN(000-1)", "family": "contacts to nitride semiconductors", "design": {"semiconductor": "GaN", "face": "(000-1)", "contact": "TiN"}, "name": "TiN on GaN(000-1)", "semiconductor": "GaN", "semiconductor_face": "(000-1)", "contact": "TiN", "contact_structure": "rock salt", "contact_space_group": "Fm-3m", "spin": "none, so any magnetic order is left out", "terminating_element": null, "segregated_element": null, "method": "Periodic cells of alternating semiconductor and contact, each with two interfaces and its own orientation of the contact, which takes the strain. The learned potential PET-MAD chose each cell's endings and arrangement. Our DFT code then relaxed all but the semiconductor's middle in r²SCAN (PAW, 480 eV). A barrier joins r²SCAN's Fermi level to the bulk's HSE06 band edges through the electrostatic potential in that middle, with spin–orbit coupling in the valence edge. It is the named face's, and the interface energy is the mean of that face's and the opposite one's. The interface energy is against the bulk semiconductor and the strained contact, whose strain energy is the learned potential's, at the chemical potentials given, and against the pure element for any added atoms. A relaxation has settled once its forces are under 0.12 eV/Å and the next step promises under 0.03 eV, or once they are under 0.35 eV/Å and two steps have gained under 0.03 eV.", "check_against_measurements": {"summary": "This method failed its comparison with measurements on such contacts. Against published electron barriers of 13 contacts on GaN and AlN, it was 1.16 eV off (root mean square), though studies of n-type and p-type layers differ by more than that among themselves. Within one study, the difference between two contacts was 1.00 eV off, which is worse than the 0.42 eV of predicting none. AlGaN₂, BN, most compounds and interface energies are unchecked. That comparison came before the search was made to favour stoichiometric faces, and a rerun of most of its cases was still worse than predicting none. The calculated gaps of GaN and AlN are 3.15 and 5.61 eV, against a measured 3.43 (Liu et al., MRS Proceedings) and 6.02 (Physical Review B 82, 075208, 2010). So these values are this method's, and aren't known to be a real contact's.", "properties": {}}, "notes": ["with one cell, the barrier is that of the arrangement found, and another search could give a different one", "on this polar face the barrier is rough, as the potential's slope in the semiconductor's middle is followed in a straight line to the face", "every interface is clean and at 0 K; the search lets the outer 3 to 4 Å of each crystal mix, which for a reactive metal can take up most or all of the contact, as that may be only 11 Å thick", "the search is short and can miss the lowest arrangement, and the barriers have no image lowering or band bending", "the k-mesh is shifted to leave out the zone's centre, so states at a band's very edge aren't sampled; a negative barrier means that the Fermi level lies in the band, and its size is rough", "VASP supplied the band edges' small steps from the k-mesh to the true extrema, and the spin–orbit shift", "the search could add or remove outer atoms, so the element that meets the contact needn't be the one that usually ends this face"], "caution": "Some of these results are doubtful; see the notes after them.", "electron_barrier_eV": 0.09, "hole_barrier_eV": 3.06, "hse06_band_gap_eV": 3.15, "interface_energy_J_per_m2": 1.14, "values_are": "means over the cells", "cells_without_a_result": 0, "barrier_standard_error_eV": 0.27, "barrier_standard_error_is": "from the 0.27 eV by which such a contact's cells usually scatter", "chemical_potentials_against_the_elements_eV": {"Ga": -0.65, "N": -0.65, "Ti": -3.25}, "cells": [{"contact_face": "(111)", "contact_strains_percent": [6.5, 6.5], "area_angstrom2": 26.4, "formula": "Ga27N45Ti17", "electron_barrier_eV": 0.09, "hole_barrier_eV": 3.06, "interface_energy_J_per_m2": 1.14, "rough_electron_barrier_at_the_opposite_face_eV": 1.09, "k_mesh": [6, 6, 1], "largest_force_eV_per_angstrom": 0.112, "relaxation_settled": true, "thickest_mixed_layer_angstrom": 0.0, "contact_atoms": 35, "contact_atoms_over_3.6_angstrom_from_the_semiconductors": 24, "structure_from_the_learned_potential": {"lattice_angstrom": [[4.783, 2.761, 0.0], [-4.783, 2.761, 0.0], [0.002, -1.831, 37.498]], "species": ["N", "N", "N", "Ti", "Ti", "Ti", "N", "N", "N", "Ga", "Ga", "Ga", "N", "N", "N", "Ga", "Ga", "Ga", "N", "N", "N", "Ga", "Ga", "Ga", "N", "N", "N", "Ga", "Ga", "Ga", "N", "N", "N", "Ga", "Ga", "Ga", "N", "N", "N", "Ga", "Ga", "Ga", "N", "N", "N", "Ga", "Ga", "Ga", "N", "N", "N", "Ga", "Ga", "Ga", "N", "N", "N", "Ga", "Ga", "Ga", "N", "N", "N", "Ti", "Ti", "N", "N", "N", "Ti", "Ti", "Ti", "N", "N", "N", "Ti", "Ti", "Ti", "N", "N", "N", "Ti", "Ti", "Ti", "N", "N", "N", "Ti", "Ti", "Ti"], "cartesian_positions_angstrom": [[-0.003, 3.674, -14.841], [3.185, 3.674, -14.841], [-3.192, 3.674, -14.841], [0.007, 1.84, -13.554], [3.195, 1.84, -13.553], [-3.182, 1.84, -13.552], [1.594, 2.752, -12.632], [-1.594, 2.752, -12.632], [0.0, 5.513, -12.632], [1.596, 2.757, -10.672], [-1.593, 2.757, -10.672], [4.784, 2.757, -10.672], [1.595, 0.916, -10.052], [3.189, 3.677, -10.052], [0.0, 3.677, -10.052], [1.594, 0.917, -8.091], [0.0, 3.678, -8.091], [-1.594, 0.917, -8.091], [1.594, 2.758, -7.462], [-1.594, 2.758, -7.462], [-0.0, -0.004, -7.462], [-1.594, 2.76, -5.505], [0.0, -0.001, -5.505], [1.595, 2.76, -5.505], [-3.189, 3.68, -4.872], [3.188, 3.68, -4.872], [0.0, 3.68, -4.872], [-3.188, 3.682, -2.917], [3.188, 3.682, -2.917], [0.0, 3.682, -2.917], [-1.594, 2.761, -2.277], [0.0, 0.0, -2.277], [1.594, 2.761, -2.277], [-1.594, 2.761, -0.32], [0.0, 0.0, -0.32], [1.594, 2.761, -0.32], [-3.188, 3.682, 0.32], [3.188, 3.682, 0.32], [0.0, 3.682, 0.32], [-3.188, 3.682, 2.277], [3.188, 3.682, 2.277], [0.0, 3.682, 2.277], [-1.594, 2.761, 2.917], [0.0, 0.0, 2.917], [1.594, 2.761, 2.917], [-1.592, 2.764, 4.858], [0.001, 0.004, 4.858], [1.594, 2.764, 4.858], [-3.186, 3.683, 5.515], [3.186, 3.683, 5.515], [0.0, 3.687, 5.515], [-3.182, 3.682, 7.448], [3.182, 3.682, 7.448], [0.0, 3.693, 7.448], [-1.579, 2.756, 8.106], [-0.0, 0.021, 8.107], [1.579, 2.756, 8.106], [-1.526, 2.728, 10.026], [0.002, 0.082, 10.027], [1.53, 2.728, 10.026], [0.001, 3.783, 10.761], [3.106, 3.638, 10.761], [-3.104, 3.639, 10.761], [1.596, 4.603, 12.272], [-1.592, 4.605, 12.271], [1.691, 2.819, 13.298], [-1.693, 2.82, 13.299], [-0.001, 5.415, 13.298], [1.533, 0.956, 14.469], [-0.002, 3.622, 14.47], [-1.537, 0.956, 14.47], [-3.189, 1.844, 15.65], [-1.595, 4.605, 15.651], [-0.001, 1.844, 15.656], [1.591, 2.766, 16.791], [-1.597, 2.765, 16.791], [-0.004, 0.005, 16.792], [-3.186, 3.682, 17.982], [-1.598, 0.921, 17.982], [-0.001, 3.688, 17.982], [-3.192, 1.846, 19.158], [3.185, 1.846, 19.158], [-0.004, 1.845, 19.155], [1.593, 2.763, 20.323], [-1.595, 2.763, 20.323], [-4.784, 2.764, 20.323], [1.59, 0.923, 21.474], [-1.598, 0.923, 21.474], [-0.004, 3.683, 21.474]]}, "structure_relaxed_in_r2scan": {"lattice_angstrom": [[4.783, 2.761, 0.0], [-4.783, 2.761, 0.0], [0.006, -1.825, 37.484]], "species": ["N", "N", "N", "Ti", "Ti", "Ti", "N", "N", "N", "Ga", "Ga", "Ga", "N", "N", "N", "Ga", "Ga", "Ga", "N", "N", "N", "Ga", "Ga", "Ga", "N", "N", "N", "Ga", "Ga", "Ga", "N", "N", "N", "Ga", "Ga", "Ga", "N", "N", "N", "Ga", "Ga", "Ga", "N", "N", "N", "Ga", "Ga", "Ga", "N", "N", "N", "Ga", "Ga", "Ga", "N", "N", "N", "Ga", "Ga", "Ga", "N", "N", "N", "Ti", "Ti", "N", "N", "N", "Ti", "Ti", "Ti", "N", "N", "N", "Ti", "Ti", "Ti", "N", "N", "N", "Ti", "Ti", "Ti", "N", "N", "N", "Ti", "Ti", "Ti"], "cartesian_positions_angstrom": [[-0.006, 3.67, -14.821], [3.184, 3.671, -14.812], [-3.194, 3.672, -14.812], [0.019, 1.871, -13.553], [3.202, 1.882, -13.561], [-3.165, 1.882, -13.561], [1.594, 2.761, -12.63], [-1.592, 2.761, -12.63], [0.001, 5.523, -12.63], [1.594, 2.76, -10.687], [-1.594, 2.76, -10.687], [4.782, 2.759, -10.686], [1.594, 0.919, -10.048], [3.188, 3.68, -10.048], [-0.0, 3.68, -10.048], [1.594, 0.919, -8.098], [-0.0, 3.681, -8.097], [-1.594, 0.919, -8.098], [1.594, 2.76, -7.457], [-1.594, 2.76, -7.457], [-0.0, -0.001, -7.457], [-1.594, 2.761, -5.508], [-0.0, -0.0, -5.508], [1.594, 2.761, -5.508], [-3.188, 3.681, -4.866], [3.188, 3.681, -4.866], [-0.0, 3.681, -4.866], [-3.188, 3.682, -2.917], [3.188, 3.682, -2.917], [0.0, 3.682, -2.917], [-1.594, 2.761, -2.277], [0.0, 0.0, -2.277], [1.594, 2.761, -2.277], [-1.594, 2.761, -0.32], [0.0, 0.0, -0.32], [1.594, 2.761, -0.32], [-3.188, 3.682, 0.32], [3.188, 3.682, 0.32], [0.0, 3.682, 0.32], [-3.188, 3.682, 2.277], [3.188, 3.682, 2.277], [0.0, 3.682, 2.277], [-1.594, 2.761, 2.917], [0.0, 0.0, 2.917], [1.594, 2.761, 2.917], [-1.593, 2.762, 4.864], [-0.0, 0.002, 4.864], [1.593, 2.762, 4.864], [-3.186, 3.681, 5.51], [3.186, 3.681, 5.51], [-0.0, 3.686, 5.51], [-3.183, 3.68, 7.456], [3.182, 3.68, 7.456], [-0.0, 3.691, 7.456], [-1.581, 2.755, 8.1], [-0.0, 0.018, 8.1], [1.58, 2.755, 8.1], [-1.532, 2.728, 10.045], [-0.0, 0.074, 10.046], [1.531, 2.728, 10.045], [-0.0, 3.777, 10.75], [3.107, 3.638, 10.751], [-3.108, 3.638, 10.751], [1.596, 4.604, 12.304], [-1.597, 4.604, 12.304], [1.674, 2.808, 13.299], [-1.675, 2.808, 13.299], [-0.001, 5.433, 13.3], [1.496, 0.982, 14.42], [-0.002, 3.568, 14.412], [-1.498, 0.982, 14.42], [-3.189, 1.843, 15.647], [-1.595, 4.604, 15.647], [-0.001, 1.845, 15.668], [1.588, 2.769, 16.775], [-1.59, 2.769, 16.776], [-0.001, 0.002, 16.77], [-3.18, 3.68, 17.96], [-1.605, 0.918, 17.96], [-0.001, 3.692, 17.961], [-3.19, 1.841, 19.178], [3.19, 1.841, 19.178], [0.0, 1.839, 19.178], [1.592, 2.763, 20.315], [-1.592, 2.762, 20.315], [-4.783, 2.768, 20.313], [1.588, 0.921, 21.463], [-1.594, 0.922, 21.464], [-0.003, 3.68, 21.462]]}}], "notes_on_the_results": {"known_limit": "This design's search didn't favour stoichiometric faces.", "notes": ["the chemical potentials given are in the middle of the range that the two crystals allow; the search could add or remove atoms at those, as if from a reservoir, and the interface energy includes what that gained; had the two crystals been their only source, with pure elements left over, the same cells would give about 1.3 J/m², or less if those elements reacted in turn", "at electron barriers under 0.29 eV the Fermi level is inside r²SCAN's own conduction band, whose electrons may hold the barrier up"]}, "run_times": ["structure search with the learned potential PET-MAD, 3 runs (89 to 226 atoms): 391 to 1,073 s each on 16 vCPUs (AMD EPYC).", "r²SCAN relaxation in our DFT code (89 atoms): 205 s on 16 vCPUs (AMD EPYC).", "r²SCAN single point in our DFT code (89 atoms): 322 s on 16 vCPUs (AMD EPYC)."]}